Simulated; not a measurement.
{"material": "VP on c-BN(110)", "family": "contacts to nitride semiconductors", "design": {"semiconductor": "c-BN", "face": "(110)", "contact": "VP"}, "name": "VP on c-BN(110)", "semiconductor": "c-BN", "semiconductor_face": "(110)", "contact": "VP", "contact_structure": "relaxed from COD 1539250", "contact_space_group": "P6_3/mmc", "spin": "none, so any magnetic order is left out", "terminating_element": null, "segregated_element": null, "method": "Periodic cells of alternating semiconductor and contact, each with two interfaces and its own orientation of the contact, which takes the strain. The learned potential PET-MAD chose each cell's endings and arrangement. Our DFT code then relaxed all but the semiconductor's middle in r²SCAN (PAW, 480 eV). A barrier joins r²SCAN's Fermi level to the bulk's HSE06 band edges through the electrostatic potential in that middle, with spin–orbit coupling in the valence edge. It and the interface energy are means of the cell's two interfaces. The interface energy is against the bulk semiconductor and the strained contact, whose strain energy is the learned potential's, at the chemical potentials given, which are in the middle of any range that is left free, and against the pure element for any added atoms. That with no reservoir has each cell at the potentials that favour it least, of those that the two crystals allow. A relaxation has settled once its forces are under 0.12 eV/Å and the next step promises under 0.03 eV, or once they are under 0.35 eV/Å and two steps have gained under 0.03 eV.", "check_against_measurements": {"summary": "This method failed its comparison with measurements on such contacts. Against published electron barriers of 13 contacts on GaN and AlN, it was 1.16 eV off (root mean square), though studies of n-type and p-type layers differ by more than that among themselves. Within one study, the difference between two contacts was 1.00 eV off, which is worse than the 0.42 eV of predicting none. AlGaN₂, BN, most compounds and interface energies are unchecked. That comparison came before the search was made to favour stoichiometric faces, and a rerun of most of its cases was still worse than predicting none. The calculated gaps of GaN and AlN are 3.15 and 5.61 eV, against a measured 3.43 (Liu et al., MRS Proceedings) and 6.02 (Physical Review B 82, 075208, 2010). So these values are this method's, and aren't known to be a real contact's.", "properties": {}}, "notes": ["every interface is clean and at 0 K; the search lets the outer 3 to 4 Å of each crystal mix, which for a reactive metal can take up most or all of the contact, as that may be only 11 Å thick", "the search is short and can miss the lowest arrangement, and the barriers have no image lowering or band bending", "the k-mesh is shifted to leave out the zone's centre, so states at a band's very edge aren't sampled; a negative barrier means that the Fermi level lies in the band, and its size is rough", "VASP supplied the band edges' small steps from the k-mesh to the true extrema, and the spin–orbit shift", "in choosing the cells, any more or less N than a stoichiometric face has was priced at whichever end of the semiconductor's range of chemical potentials favours it least"], "electron_barrier_eV": 3.07, "hole_barrier_eV": 2.71, "hse06_band_gap_eV": 5.78, "interface_energy_J_per_m2": 3.88, "interface_energy_with_no_reservoir_J_per_m2": 4.53, "values_are": "means over the cells", "cells_without_a_result": 0, "barrier_standard_error_eV": 0.19, "barrier_standard_error_is": "from the 0.27 eV by which such a contact's cells usually scatter", "chemical_potentials_against_the_elements_eV": {"B": -1.32, "N": -1.32, "V": -0.89, "P": -0.89}, "cells": [{"contact_face": "(0001)", "contact_strains_percent": [-1.6, -6.3], "area_angstrom2": 55.4, "formula": "B96N96P28V35", "electron_barrier_eV": 3.23, "hole_barrier_eV": 2.55, "interface_energy_J_per_m2": 3.74, "k_mesh": [6, 4, 1], "largest_force_eV_per_angstrom": 0.209, "relaxation_settled": true, "thickest_mixed_layer_angstrom": 0.0, "contact_atoms": 63, "contact_atoms_over_3.6_angstrom_from_the_semiconductors": 37, "structure_from_the_learned_potential": {"lattice_angstrom": [[-5.11, 0.0, 0.0], [-2.555, -10.84, 0.0], [1.283, -3.318, 35.476]], "species": ["V", "V", "V", "V", "V", "V", "V", "P", "P", "P", "P", "P", "P", "P", "V", "V", "V", "V", "V", "V", "V", "N", "N", "N", "B", "B", "N", "B", "B", "B", "B", "N", "N", "N", "B", "N", "B", "B", "N", "N", "B", "N", "B", "N", "B", "N", "N", "N", "B", "B", "B", "N", "B", "N", "N", "B", "B", "B", "B", "B", "N", "N", "B", "N", "B", "N", "N", "B", "N", "B", "B", "B", "B", "N", "N", "N", "B", "B", "N", "N", "N", "N", "N", "N", "N", "N", "N", "B", "B", "B", "B", "B", "B", "N", "N", "N", "N", "N", "N", "B", "B", "B", "B", "B", "B", "N", "N", "N", "N", "N", "N", "B", "B", "B", "B", "B", "B", "N", "N", "N", "N", "N", "N", "B", "B", "B", "B", "B", "B", "N", "N", "N", "N", "N", "N", "B", "B", "B", "B", "B", "B", "N", "N", "N", "N", "N", "N", "B", "B", "B", "B", "B", "B", "N", "N", "B", "B", "N", "B", "B", "N", "N", "B", "N", "B", "N", "N", "N", "B", "B", "N", "B", "N", "N", "B", "B", "B", "B", "B", "B", "B", "N", "N", "N", "N", "B", "B", "N", "N", "B", "B", "N", "B", "N", "N", "N", "B", "B", "N", "B", "N", "N", "N", "B", "B", "B", "B", "N", "B", "B", "N", "N", "N", "V", "V", "V", "V", "V", "V", "V", "P", "P", "P", "P", "P", "P", "P", "V", "V", "V", "V", "V", "V", "V", "P", "P", "P", "P", "P", "P", "P", "V", "V", "V", "V", "V", "V", "V", "P", "P", "P", "P", "P", "P", "P"], "cartesian_positions_angstrom": [[-2.56, -0.569, -14.586], [-2.541, -3.681, -14.546], [-5.13, -2.114, -14.555], [-2.564, -9.843, -14.535], [-2.552, -6.765, -14.504], [-5.103, -8.326, -14.507], [-5.099, -5.23, -14.492], [-3.4, -2.13, -12.997], [-5.968, -9.93, -12.927], [-0.854, -0.528, -12.937], [-5.922, -3.64, -12.888], [-3.334, -5.186, -12.881], [-5.945, -6.806, -12.864], [-3.35, -8.304, -12.857], [-2.602, -0.671, -11.422], [-5.128, -8.45, -11.417], [-5.104, -5.232, -11.408], [-5.103, -1.996, -11.411], [-2.543, -3.553, -11.376], [-2.544, -6.717, -11.263], [-2.528, -9.868, -11.244], [-5.108, -0.896, -9.598], [-2.553, -8.163, -9.606], [-2.556, -4.553, -9.551], [-1.295, -1.733, -9.539], [-3.815, -1.732, -9.53], [-5.108, -4.616, -9.518], [-3.818, -5.403, -9.51], [-1.29, -5.399, -9.516], [-3.837, -8.972, -9.491], [-6.372, -8.978, -9.489], [-2.556, -0.908, -9.471], [-5.106, -8.177, -9.476], [-1.278, -2.731, -8.327], [-5.112, -3.624, -8.331], [-3.834, -2.731, -8.325], [-2.554, -3.62, -8.308], [-7.666, -10.844, -8.301], [-6.398, -6.36, -8.292], [-3.826, -6.37, -8.29], [-5.116, -7.231, -8.279], [-3.83, -9.953, -8.292], [-2.552, -7.248, -8.279], [-6.395, -9.954, -8.286], [-5.11, -10.83, -8.266], [-5.107, -0.92, -7.028], [-5.11, -4.526, -7.028], [-2.558, -4.521, -7.021], [-1.273, -1.819, -7.017], [-3.826, -1.817, -7.016], [-1.278, -5.427, -7.009], [-2.558, -8.148, -7.012], [-3.834, -5.429, -7.011], [-2.55, -0.912, -7.003], [-5.108, -8.137, -6.999], [-3.835, -9.049, -6.996], [-6.384, -9.047, -6.992], [-5.103, -3.621, -5.746], [-2.546, -3.621, -5.737], [-7.664, -10.849, -5.736], [-1.271, -2.723, -5.753], [-3.824, -2.72, -5.747], [-2.554, -7.228, -5.735], [-6.384, -6.328, -5.739], [-5.104, -10.851, -5.727], [-3.831, -9.95, -5.737], [-3.834, -6.332, -5.745], [-5.108, -7.236, -5.724], [-6.385, -9.951, -5.73], [-1.267, -1.818, -4.466], [-3.827, -1.811, -4.46], [-3.828, -5.422, -4.465], [-3.834, -9.038, -4.461], [-2.558, -8.13, -4.467], [-5.105, -0.908, -4.467], [-2.552, -4.516, -4.464], [-1.275, -5.42, -4.46], [-6.389, -9.035, -4.455], [-2.545, -0.912, -4.464], [-5.108, -4.516, -4.47], [-5.112, -8.133, -4.457], [-1.278, -2.71, -3.194], [-3.832, -9.936, -3.194], [-3.832, -2.71, -3.194], [-6.387, -9.936, -3.194], [-6.387, -6.323, -3.194], [-3.832, -6.323, -3.194], [0.0, 0.0, -3.194], [-2.555, -7.227, -3.194], [-2.555, 0.0, -3.194], [-5.11, -7.227, -3.194], [-5.11, -3.613, -3.194], [-2.555, -3.613, -3.194], [-5.11, -0.903, -1.916], [-2.555, -8.13, -1.916], [-2.555, -0.903, -1.916], [-5.11, -8.13, -1.916], [-5.11, -4.517, -1.916], [-2.555, -4.517, -1.916], [-6.387, -9.033, -1.916], [-1.278, -5.42, -1.916], [-3.832, -9.033, -1.916], [-3.832, -5.42, -1.916], [-3.832, -1.807, -1.916], [-1.278, -1.807, -1.916], [-6.387, -9.936, -0.639], [-6.387, -6.323, -0.639], [-3.832, -9.936, -0.639], [-3.832, -6.323, -0.639], [-3.832, -2.71, -0.639], [-1.278, -2.71, -0.639], [-5.11, -7.227, -0.639], [-5.11, -3.613, -0.639], [-2.555, -7.227, -0.639], [-2.555, -3.613, -0.639], [-2.555, 0.0, -0.639], [0.0, 0.0, -0.639], [-5.11, -8.13, 0.639], [-5.11, -4.517, 0.639], [-2.555, -8.13, 0.639], [-2.555, -4.517, 0.639], [-2.555, -0.903, 0.639], [-5.11, -0.903, 0.639], [-3.832, -5.42, 0.639], [-3.832, -1.807, 0.639], [-1.278, -5.42, 0.639], [-1.278, -1.807, 0.639], [-3.832, -9.033, 0.639], [-6.387, -9.033, 0.639], [-3.832, -6.323, 1.916], [-3.832, -2.71, 1.916], [-6.387, -6.323, 1.916], [-1.278, -2.71, 1.916], [-3.832, -9.936, 1.916], [-6.387, -9.936, 1.916], [-2.555, -3.613, 1.916], [-2.555, 0.0, 1.916], [-5.11, -3.613, 1.916], [0.0, 0.0, 1.916], [-2.555, -7.227, 1.916], [-5.11, -7.227, 1.916], [-2.555, -4.517, 3.194], [-2.555, -0.903, 3.194], [-5.11, -4.517, 3.194], [-5.11, -0.903, 3.194], [-2.555, -8.13, 3.194], [-5.11, -8.13, 3.194], [-1.278, -1.807, 3.194], [-3.832, -9.033, 3.194], [-3.832, -1.807, 3.194], [-6.387, -9.033, 3.194], [-1.278, -5.42, 3.194], [-3.832, -5.42, 3.194], [-6.386, -9.937, 4.462], [-3.832, -2.711, 4.463], [-5.105, -7.227, 4.459], [-2.552, -7.224, 4.458], [-3.835, -9.935, 4.471], [-2.554, -10.84, 4.456], [-5.109, -10.844, 4.458], [-3.831, -6.321, 4.464], [-6.383, -6.32, 4.476], [-2.555, -3.617, 4.462], [-1.28, -2.711, 4.473], [-5.11, -3.615, 4.462], [-5.108, -8.13, 5.741], [-2.553, -8.127, 5.74], [-5.119, -0.91, 5.734], [-3.834, -1.806, 5.725], [-6.385, -9.031, 5.725], [-2.555, -0.906, 5.741], [-3.829, -9.024, 5.731], [-2.557, -4.52, 5.75], [-5.11, -4.517, 5.75], [-1.276, -5.412, 5.742], [-1.283, -1.809, 5.739], [-3.834, -5.42, 5.736], [-5.106, -10.839, 6.996], [-2.555, -7.222, 7.006], [-2.557, -10.839, 6.99], [-5.112, -7.222, 7.005], [-3.836, -2.7, 7.008], [-6.387, -9.939, 6.996], [-3.832, -9.937, 7.008], [-6.39, -6.316, 7.021], [-5.108, -3.61, 7.013], [-2.562, -3.613, 7.015], [-3.834, -6.317, 7.021], [-1.28, -2.714, 7.032], [-3.83, -1.772, 8.266], [-3.83, -9.036, 8.274], [-2.564, -8.147, 8.293], [-6.392, -9.019, 8.269], [-5.104, -8.158, 8.287], [-2.548, -0.898, 8.29], [-5.114, -0.899, 8.288], [-3.836, -5.409, 8.302], [-1.276, -1.791, 8.306], [-5.115, -4.517, 8.325], [-1.281, -5.413, 8.328], [-2.56, -4.517, 8.328], [-6.382, -9.958, 9.473], [-3.835, -2.69, 9.471], [-5.116, -10.763, 9.49], [-2.537, -10.761, 9.492], [-2.571, -7.183, 9.512], [-5.097, -7.19, 9.508], [-6.387, -6.403, 9.516], [-5.093, -3.522, 9.541], [-2.572, -3.517, 9.533], [-3.836, -6.335, 9.549], [-1.278, -2.683, 9.6], [-3.824, -9.95, 9.603], [-3.834, -8.494, 11.256], [-1.296, -0.804, 11.242], [-3.838, -5.322, 11.367], [-6.388, -7.008, 11.403], [-1.284, -3.769, 11.413], [-3.778, -2.422, 11.42], [-6.359, -10.223, 11.415], [-3.027, -10.074, 12.854], [-3.048, -6.955, 12.877], [-5.542, -8.578, 12.862], [-5.567, -5.414, 12.884], [-5.525, -2.3, 12.933], [-2.964, -0.856, 12.928], [-2.988, -3.894, 12.994], [-6.392, -7.001, 14.49], [-3.826, -8.537, 14.5], [-6.386, -10.094, 14.503], [-1.26, -0.771, 14.529], [-1.254, -3.884, 14.552], [-3.841, -5.451, 14.544], [-3.822, -2.335, 14.583], [-4.659, -10.071, 16.118], [-2.101, -8.543, 16.105], [-4.665, -7.005, 16.118], [-2.079, -2.328, 16.143], [-4.651, -0.773, 16.135], [-2.095, -5.454, 16.122], [-4.645, -3.897, 16.149], [-1.27, -0.767, 17.742], [-6.38, -10.072, 17.738], [-3.822, -8.543, 17.739], [-1.276, -3.894, 17.736], [-3.822, -2.321, 17.735], [-6.385, -7.012, 17.728], [-3.826, -5.461, 17.735], [-2.994, -10.083, 19.369], [-5.54, -8.546, 19.357], [-3.0, -7.002, 19.353], [-5.556, -2.328, 19.333], [-2.992, -0.777, 19.354], [-5.564, -5.453, 19.323], [-3.017, -3.884, 19.327]]}, "structure_relaxed_in_r2scan": {"lattice_angstrom": [[-5.11, 0.0, 0.0], [-2.555, -10.84, 0.0], [1.28, -3.312, 35.467]], "species": ["V", "V", "V", "V", "V", "V", "V", "P", "P", "P", "P", "P", "P", "P", "V", "V", "V", "V", "V", "V", "V", "N", "N", "N", "B", "B", "N", "B", "B", "B", "B", "N", "N", "N", "B", "N", "B", "B", "N", "N", "B", "N", "B", "N", "B", "N", "N", "N", "B", "B", "B", "N", "B", "N", "N", "B", "B", "B", "B", "B", "N", "N", "B", "N", "B", "N", "N", "B", "N", "B", "B", "B", "B", "N", "N", "N", "B", "B", "N", "N", "N", "N", "N", "N", "N", "N", "N", "B", "B", "B", "B", "B", "B", "N", "N", "N", "N", "N", "N", "B", "B", "B", "B", "B", "B", "N", "N", "N", "N", "N", "N", "B", "B", "B", "B", "B", "B", "N", "N", "N", "N", "N", "N", "B", "B", "B", "B", "B", "B", "N", "N", "N", "N", "N", "N", "B", "B", "B", "B", "B", "B", "N", "N", "N", "N", "N", "N", "B", "B", "B", "B", "B", "B", "N", "N", "B", "B", "N", "B", "B", "N", "N", "B", "N", "B", "N", "N", "N", "B", "B", "N", "B", "N", "N", "B", "B", "B", "B", "B", "B", "B", "N", "N", "N", "N", "B", "B", "N", "N", "B", "B", "N", "B", "N", "N", "N", "B", "B", "N", "B", "N", "N", "N", "B", "B", "B", "B", "N", "B", "B", "N", "N", "N", "V", "V", "V", "V", "V", "V", "V", "P", "P", "P", "P", "P", "P", "P", "V", "V", "V", "V", "V", "V", "V", "P", "P", "P", "P", "P", "P", "P", "V", "V", "V", "V", "V", "V", "V", "P", "P", "P", "P", "P", "P", "P"], "cartesian_positions_angstrom": [[-2.548, -0.656, -14.543], [-2.542, -3.744, -14.556], [-5.113, -2.191, -14.529], [-2.561, -9.937, -14.526], [-2.564, -6.843, -14.553], [-5.12, -8.406, -14.539], [-5.116, -5.29, -14.539], [-3.368, -2.226, -12.939], [-5.942, -9.975, -12.915], [-0.817, -0.612, -12.874], [-5.93, -3.73, -12.886], [-3.367, -5.29, -12.953], [-5.962, -6.84, -12.938], [-3.392, -8.373, -12.9], [-2.585, -0.718, -11.413], [-5.173, -8.398, -11.453], [-5.085, -5.35, -11.414], [-5.063, -2.141, -11.356], [-2.575, -3.793, -11.385], [-2.57, -6.808, -11.37], [-2.513, -9.821, -11.279], [-5.115, -0.927, -9.611], [-2.564, -8.196, -9.639], [-2.554, -4.478, -9.487], [-1.31, -1.72, -9.493], [-3.797, -1.722, -9.499], [-5.117, -4.551, -9.58], [-3.791, -5.348, -9.544], [-1.316, -5.348, -9.543], [-3.857, -8.979, -9.486], [-6.368, -8.985, -9.496], [-2.554, -0.894, -9.463], [-5.111, -8.175, -9.498], [-1.277, -2.71, -8.303], [-5.113, -3.608, -8.333], [-3.835, -2.715, -8.307], [-2.553, -3.592, -8.278], [-7.667, -10.838, -8.309], [-6.398, -6.34, -8.326], [-3.82, -6.342, -8.326], [-5.11, -7.208, -8.321], [-3.831, -9.949, -8.293], [-2.554, -7.231, -8.312], [-6.396, -9.95, -8.294], [-5.113, -10.818, -8.273], [-5.11, -0.904, -7.027], [-5.108, -4.522, -7.04], [-2.553, -4.518, -7.004], [-1.277, -1.804, -7.014], [-3.834, -1.807, -7.018], [-1.278, -5.423, -7.028], [-2.552, -8.135, -7.028], [-3.828, -5.421, -7.034], [-2.556, -0.904, -7.0], [-5.109, -8.126, -7.018], [-3.832, -9.028, -7.013], [-6.384, -9.033, -7.012], [-5.11, -3.618, -5.754], [-2.556, -3.616, -5.738], [-7.667, -10.841, -5.743], [-1.276, -2.714, -5.748], [-3.834, -2.712, -5.747], [-2.55, -7.221, -5.749], [-6.378, -6.328, -5.748], [-5.111, -10.843, -5.735], [-3.832, -9.939, -5.746], [-3.829, -6.323, -5.754], [-5.102, -7.23, -5.745], [-6.392, -9.939, -5.739], [-1.278, -1.81, -4.471], [-3.836, -1.808, -4.47], [-3.831, -5.423, -4.472], [-3.829, -9.036, -4.472], [-2.555, -8.129, -4.472], [-5.113, -0.906, -4.467], [-2.554, -4.521, -4.464], [-1.275, -5.422, -4.472], [-6.388, -9.032, -4.468], [-2.556, -0.907, -4.462], [-5.107, -4.519, -4.473], [-5.107, -8.132, -4.466], [-1.278, -2.71, -3.194], [-3.832, -9.936, -3.194], [-3.832, -2.71, -3.194], [-6.387, -9.936, -3.194], [-6.387, -6.323, -3.194], [-3.832, -6.323, -3.194], [0.0, 0.0, -3.194], [-2.555, -7.227, -3.194], [-2.555, 0.0, -3.194], [-5.11, -7.227, -3.194], [-5.11, -3.613, -3.194], [-2.555, -3.613, -3.194], [-5.11, -0.903, -1.916], [-2.555, -8.13, -1.916], [-2.555, -0.903, -1.916], [-5.11, -8.13, -1.916], [-5.11, -4.517, -1.916], [-2.555, -4.517, -1.916], [-6.387, -9.033, -1.916], [-1.278, -5.42, -1.916], [-3.832, -9.033, -1.916], [-3.832, -5.42, -1.916], [-3.832, -1.807, -1.916], [-1.278, -1.807, -1.916], [-6.387, -9.936, -0.639], [-6.387, -6.323, -0.639], [-3.832, -9.936, -0.639], [-3.832, -6.323, -0.639], [-3.832, -2.71, -0.639], [-1.278, -2.71, -0.639], [-5.11, -7.227, -0.639], [-5.11, -3.613, -0.639], [-2.555, -7.227, -0.639], [-2.555, -3.613, -0.639], [-2.555, 0.0, -0.639], [0.0, 0.0, -0.639], [-5.11, -8.13, 0.639], [-5.11, -4.517, 0.639], [-2.555, -8.13, 0.639], [-2.555, -4.517, 0.639], [-2.555, -0.903, 0.639], [-5.11, -0.903, 0.639], [-3.832, -5.42, 0.639], [-3.832, -1.807, 0.639], [-1.278, -5.42, 0.639], [-1.278, -1.807, 0.639], [-3.832, -9.033, 0.639], [-6.387, -9.033, 0.639], [-3.832, -6.323, 1.916], [-3.832, -2.71, 1.916], [-6.387, -6.323, 1.916], [-1.278, -2.71, 1.916], [-3.832, -9.936, 1.916], [-6.387, -9.936, 1.916], [-2.555, -3.613, 1.916], [-2.555, 0.0, 1.916], [-5.11, -3.613, 1.916], [0.0, 0.0, 1.916], [-2.555, -7.227, 1.916], [-5.11, -7.227, 1.916], [-2.555, -4.517, 3.194], [-2.555, -0.903, 3.194], [-5.11, -4.517, 3.194], [-5.11, -0.903, 3.194], [-2.555, -8.13, 3.194], [-5.11, -8.13, 3.194], [-1.278, -1.807, 3.194], [-3.832, -9.033, 3.194], [-3.832, -1.807, 3.194], [-6.387, -9.033, 3.194], [-1.278, -5.42, 3.194], [-3.832, -5.42, 3.194], [-6.386, -9.936, 4.467], [-3.829, -2.711, 4.464], [-5.11, -7.228, 4.472], [-2.554, -7.225, 4.471], [-3.832, -9.936, 4.471], [-2.555, -10.839, 4.468], [-5.109, -10.841, 4.47], [-3.833, -6.325, 4.466], [-6.385, -6.323, 4.473], [-2.552, -3.616, 4.471], [-1.277, -2.709, 4.47], [-5.11, -3.612, 4.469], [-5.112, -8.13, 5.752], [-2.554, -8.13, 5.749], [-5.112, -0.904, 5.74], [-3.832, -1.805, 5.735], [-6.388, -9.032, 5.744], [-2.554, -0.9, 5.746], [-3.833, -9.027, 5.747], [-2.555, -4.519, 5.748], [-5.111, -4.517, 5.745], [-1.277, -5.419, 5.752], [-1.28, -1.805, 5.748], [-3.833, -5.421, 5.741], [-5.11, -10.831, 7.015], [-2.554, -7.226, 7.029], [-2.558, -10.835, 7.009], [-5.108, -7.225, 7.031], [-3.836, -2.704, 7.0], [-6.39, -9.933, 7.011], [-3.833, -9.933, 7.032], [-6.387, -6.324, 7.036], [-5.112, -3.61, 7.016], [-2.559, -3.61, 7.018], [-3.83, -6.323, 7.007], [-1.28, -2.713, 7.03], [-3.832, -1.78, 8.276], [-3.832, -9.03, 8.316], [-2.565, -8.143, 8.322], [-6.389, -9.016, 8.314], [-5.102, -8.147, 8.323], [-2.546, -0.912, 8.294], [-5.117, -0.914, 8.291], [-3.83, -5.398, 8.283], [-1.277, -1.805, 8.31], [-5.11, -4.522, 8.302], [-1.278, -5.414, 8.334], [-2.552, -4.518, 8.306], [-6.386, -9.981, 9.493], [-3.836, -2.698, 9.463], [-5.129, -10.79, 9.498], [-2.53, -10.786, 9.484], [-2.594, -7.155, 9.544], [-5.074, -7.157, 9.541], [-6.381, -6.361, 9.573], [-5.076, -3.534, 9.496], [-2.593, -3.53, 9.502], [-3.834, -6.286, 9.493], [-1.271, -2.736, 9.609], [-3.822, -10.0, 9.641], [-3.816, -8.576, 11.365], [-1.322, -0.759, 11.286], [-3.818, -5.536, 11.38], [-6.41, -7.128, 11.414], [-1.326, -3.904, 11.366], [-3.803, -2.488, 11.411], [-6.323, -10.167, 11.452], [-2.996, -10.14, 12.898], [-3.023, -7.051, 12.944], [-5.534, -8.61, 12.941], [-5.571, -5.498, 12.883], [-5.57, -2.378, 12.88], [-3.003, -0.903, 12.917], [-3.021, -3.987, 12.946], [-6.384, -7.056, 14.535], [-3.82, -8.606, 14.551], [-6.379, -10.173, 14.541], [-1.273, -0.863, 14.527], [-1.275, -3.955, 14.53], [-3.846, -5.507, 14.551], [-3.841, -2.421, 14.548], [-4.657, -10.158, 16.137], [-2.092, -8.609, 16.132], [-4.66, -7.06, 16.141], [-2.109, -2.412, 16.129], [-4.663, -0.87, 16.133], [-2.102, -5.504, 16.129], [-4.667, -3.963, 16.136], [-1.28, -0.87, 17.732], [-6.387, -10.162, 17.735], [-3.827, -8.608, 17.733], [-1.278, -3.958, 17.735], [-3.834, -2.416, 17.737], [-6.388, -7.056, 17.731], [-3.83, -5.506, 17.733], [-3.014, -10.158, 19.334], [-5.557, -8.608, 19.324], [-3.006, -7.052, 19.337], [-5.559, -2.417, 19.337], [-3.006, -0.869, 19.332], [-5.553, -5.509, 19.332], [-3.002, -3.958, 19.341]]}}, {"contact_face": "(10-10)", "contact_strains_percent": [1.1, -6.3], "area_angstrom2": 55.4, "formula": "B84N84P24V27", "electron_barrier_eV": 2.91, "hole_barrier_eV": 2.88, "interface_energy_J_per_m2": 4.03, "rough_electron_barriers_at_the_semiconductors_upper_and_lower_faces_from_the_field_in_its_middle_eV": [2.8, 3.01], "k_mesh": [4, 4, 1], "largest_force_eV_per_angstrom": 0.263, "relaxation_settled": true, "thickest_mixed_layer_angstrom": 0.0, "contact_atoms": 51, "contact_atoms_over_3.6_angstrom_from_the_semiconductors": 32, "structure_from_the_learned_potential": {"lattice_angstrom": [[5.11, 3.613, 0.0], [-5.11, 7.227, 0.0], [-3.319, 0.282, 31.037]], "species": ["V", "V", "V", "V", "V", "V", "P", "P", "P", "P", "P", "P", "V", "V", "V", "V", "V", "N", "N", "B", "B", "N", "N", "N", "B", "N", "B", "B", "B", "B", "N", "N", "B", "N", "N", "B", "N", "B", "B", "N", "B", "N", "N", "B", "B", "N", "B", "N", "B", "N", "N", "B", "B", "B", "B", "N", "N", "B", "N", "N", "N", "B", "B", "N", "B", "N", "N", "N", "N", "N", "N", "B", "B", "B", "B", "B", "B", "N", "N", "N", "N", "N", "N", "B", "B", "B", "B", "B", "B", "N", "N", "N", "N", "N", "N", "B", "B", "B", "B", "B", "B", "N", "N", "N", "N", "N", "N", "B", "B", "B", "B", "B", "B", "N", "N", "N", "N", "N", "N", "B", "B", "B", "B", "B", "B", "N", "N", "N", "N", "N", "N", "B", "B", "B", "B", "B", "B", "B", "B", "N", "N", "N", "B", "N", "N", "N", "B", "B", "B", "B", "B", "N", "B", "B", "N", "N", "B", "N", "N", "N", "B", "B", "N", "B", "N", "B", "B", "N", "B", "N", "B", "N", "N", "B", "B", "B", "B", "N", "N", "B", "N", "N", "N", "B", "N", "V", "V", "V", "V", "P", "P", "P", "P", "P", "P", "V", "V", "V", "V", "V", "V", "P", "P", "P", "P", "P", "P", "V", "V", "V", "V", "V", "V", "P", "P", "P", "P", "P", "P"], "cartesian_positions_angstrom": [[-0.932, 4.28, -12.852], [-2.644, 6.707, -12.823], [0.774, 1.838, -12.79], [-0.068, 8.491, -12.8], [1.656, 6.072, -12.775], [3.304, 3.71, -12.726], [-3.012, 4.62, -11.833], [-4.819, 6.949, -11.756], [-1.291, 2.234, -11.638], [-1.289, 7.574, -11.018], [0.291, 5.138, -10.992], [1.978, 2.817, -10.889], [-3.468, 7.779, -10.159], [0.963, 7.23, -10.148], [-1.853, 5.569, -10.056], [2.379, 4.993, -10.049], [-1.022, 9.642, -10.017], [3.771, 4.435, -8.351], [-1.289, 4.438, -8.344], [2.518, 7.215, -8.294], [0.008, 0.048, -8.296], [1.279, 8.066, -8.292], [-3.82, 8.084, -8.262], [1.291, 4.43, -8.257], [-2.495, 7.293, -8.246], [-1.261, 8.193, -8.232], [-0.027, 7.345, -8.177], [2.543, 3.696, -8.07], [-0.01, 3.785, -8.073], [-3.823, 5.417, -7.062], [-0.018, 2.675, -7.074], [-2.536, 6.296, -7.045], [3.812, 5.397, -7.046], [2.547, 6.276, -7.043], [0.015, 9.927, -7.033], [1.282, 1.777, -7.037], [-0.011, 6.299, -7.036], [-1.282, 5.403, -7.025], [1.272, 5.419, -7.01], [2.554, 2.67, -7.005], [-1.257, 9.037, -6.992], [1.278, 8.125, -5.765], [3.833, 4.512, -5.759], [-2.561, 3.606, -5.743], [0.012, -0.007, -5.74], [-1.281, 4.508, -5.753], [-2.55, 7.218, -5.731], [1.279, 0.9, -5.746], [-0.004, 7.226, -5.725], [1.267, 4.51, -5.74], [-1.277, 8.129, -5.733], [2.553, 3.611, -5.713], [-0.01, 3.616, -5.706], [-3.828, 5.413, -4.47], [-1.28, 1.798, -4.463], [-0.005, 6.313, -4.47], [0.006, 9.928, -4.471], [1.283, 1.802, -4.466], [2.557, 6.316, -4.474], [-0.006, 2.698, -4.474], [-2.558, 6.317, -4.468], [-1.287, 5.417, -4.46], [1.276, 5.42, -4.459], [2.553, 2.715, -4.464], [-1.276, 9.033, -4.457], [1.278, 8.13, -3.194], [1.278, 0.903, -3.194], [3.832, 4.517, -3.194], [-1.278, 4.517, -3.194], [-1.278, 8.13, -3.194], [1.278, 4.517, -3.194], [-2.555, 7.227, -3.194], [2.555, 3.613, -3.194], [0.0, 3.613, -3.194], [0.0, 7.227, -3.194], [-5.11, 7.227, -3.194], [-2.555, 3.613, -3.194], [-2.555, 6.323, -1.916], [2.555, 2.71, -1.916], [0.0, 2.71, -1.916], [0.0, 6.323, -1.916], [0.0, 9.936, -1.916], [2.555, 6.323, -1.916], [-1.278, 9.033, -1.916], [-1.278, 1.807, -1.916], [1.278, 5.42, -1.916], [-3.832, 5.42, -1.916], [1.278, 1.807, -1.916], [-1.278, 5.42, -1.916], [-1.278, 8.13, -0.639], [3.832, 4.517, -0.639], [1.278, 4.517, -0.639], [1.278, 8.13, -0.639], [1.278, 0.903, -0.639], [-1.278, 4.517, -0.639], [-5.11, 7.227, -0.639], [0.0, 3.613, -0.639], [-2.555, 3.613, -0.639], [-2.555, 7.227, -0.639], [2.555, 3.613, -0.639], [0.0, 7.227, -0.639], [0.0, 9.936, 0.639], [0.0, 2.71, 0.639], [2.555, 6.323, 0.639], [-2.555, 6.323, 0.639], [2.555, 2.71, 0.639], [0.0, 6.323, 0.639], [1.278, 1.807, 0.639], [1.278, 5.42, 0.639], [-1.278, 5.42, 0.639], [-1.278, 9.033, 0.639], [-1.278, 1.807, 0.639], [-3.832, 5.42, 0.639], [1.278, 0.903, 1.916], [1.278, 4.517, 1.916], [-1.278, 4.517, 1.916], [-1.278, 8.13, 1.916], [3.832, 4.517, 1.916], [1.278, 8.13, 1.916], [2.555, 3.613, 1.916], [-2.555, 3.613, 1.916], [0.0, 7.227, 1.916], [-5.11, 7.227, 1.916], [0.0, 3.613, 1.916], [-2.555, 7.227, 1.916], [2.555, 2.71, 3.194], [2.555, 6.323, 3.194], [0.0, 6.323, 3.194], [0.0, 9.936, 3.194], [0.0, 2.71, 3.194], [-2.555, 6.323, 3.194], [-1.278, 1.807, 3.194], [-1.278, 5.42, 3.194], [-3.832, 5.42, 3.194], [1.278, 1.807, 3.194], [1.278, 5.42, 3.194], [-1.278, 9.033, 3.194], [-2.557, 3.616, 4.455], [-0.001, 7.23, 4.451], [-1.276, 8.132, 4.472], [1.278, 0.895, 4.467], [1.272, 4.51, 4.473], [-2.548, 7.226, 4.462], [1.277, 8.126, 4.466], [-1.28, 4.515, 4.474], [3.835, 4.507, 4.474], [-0.006, 3.61, 4.458], [0.004, -0.012, 4.47], [2.555, 3.608, 4.463], [1.272, 5.422, 5.709], [-1.275, 1.801, 5.716], [2.554, 2.701, 5.742], [-1.278, 5.434, 5.711], [1.278, 1.791, 5.722], [2.558, 6.32, 5.744], [0.001, 6.328, 5.738], [-1.278, 9.026, 5.738], [-2.553, 6.313, 5.746], [-0.005, 9.922, 5.76], [-0.006, 2.705, 5.748], [-3.83, 5.416, 5.732], [0.012, 7.245, 7.014], [1.268, 4.473, 7.032], [-2.569, 3.623, 7.014], [-3.825, 8.069, 7.023], [2.535, 3.588, 7.037], [-2.547, 7.198, 7.016], [-1.282, 8.102, 7.032], [-0.002, 3.603, 7.032], [1.286, 8.119, 7.033], [0.014, 10.804, 7.062], [3.825, 4.476, 7.076], [-1.284, 4.5, 7.069], [1.28, 5.529, 8.061], [-1.283, 1.964, 8.087], [-1.262, 5.614, 8.092], [1.283, 1.83, 8.154], [2.489, 2.677, 8.255], [0.049, 6.26, 8.272], [-1.329, 9.088, 8.271], [-0.005, 2.638, 8.29], [-0.015, 9.876, 8.297], [2.54, 6.254, 8.302], [-3.824, 5.424, 8.317], [-2.53, 6.305, 8.356], [1.46, 7.047, 10.021], [-2.521, 7.802, 10.048], [1.048, 2.716, 10.105], [-0.038, 9.203, 10.156], [1.286, 4.88, 10.858], [-0.509, 7.12, 11.028], [3.039, 2.622, 11.077], [-2.089, 4.295, 11.545], [-0.47, 1.817, 11.612], [-3.805, 6.69, 11.696], [0.006, 3.918, 12.709], [0.888, 8.167, 12.733], [1.684, 1.561, 12.751], [2.549, 5.824, 12.714], [-1.739, 6.355, 12.806], [4.319, 3.362, 12.822], [0.423, 6.038, 13.666], [-1.265, 8.468, 13.681], [2.143, 3.699, 13.669], [-2.981, 5.442, 14.551], [0.44, 0.667, 14.568], [-1.27, 3.056, 14.507], [0.005, 9.378, 15.493], [3.405, 4.576, 15.505], [1.715, 6.95, 15.48], [-2.537, 7.568, 15.479], [0.855, 2.777, 15.476], [-0.84, 5.152, 15.492], [-0.414, 7.254, 16.443], [2.982, 2.456, 16.44], [1.273, 4.864, 16.482], [-3.81, 6.669, 17.293], [-0.412, 1.887, 17.309], [-2.118, 4.236, 17.302]]}, "structure_relaxed_in_r2scan": {"lattice_angstrom": [[5.11, 3.613, 0.0], [-5.11, 7.227, 0.0], [-3.311, 0.362, 31.065]], "species": ["V", "V", "V", "V", "V", "V", "P", "P", "P", "P", "P", "P", "V", "V", "V", "V", "V", "N", "N", "B", "B", "N", "N", "N", "B", "N", "B", "B", "B", "B", "N", "N", "B", "N", "N", "B", "N", "B", "B", "N", "B", "N", "N", "B", "B", "N", "B", "N", "B", "N", "N", "B", "B", "B", "B", "N", "N", "B", "N", "N", "N", "B", "B", "N", "B", "N", "N", "N", "N", "N", "N", "B", "B", "B", "B", "B", "B", "N", "N", "N", "N", "N", "N", "B", "B", "B", "B", "B", "B", "N", "N", "N", "N", "N", "N", "B", "B", "B", "B", "B", "B", "N", "N", "N", "N", "N", "N", "B", "B", "B", "B", "B", "B", "N", "N", "N", "N", "N", "N", "B", "B", "B", "B", "B", "B", "N", "N", "N", "N", "N", "N", "B", "B", "B", "B", "B", "B", "B", "B", "N", "N", "N", "B", "N", "N", "N", "B", "B", "B", "B", "B", "N", "B", "B", "N", "N", "B", "N", "N", "N", "B", "B", "N", "B", "N", "B", "B", "N", "B", "N", "B", "N", "N", "B", "B", "B", "B", "N", "N", "B", "N", "N", "N", "B", "N", "V", "V", "V", "V", "P", "P", "P", "P", "P", "P", "V", "V", "V", "V", "V", "V", "P", "P", "P", "P", "P", "P", "V", "V", "V", "V", "V", "V", "P", "P", "P", "P", "P", "P"], "cartesian_positions_angstrom": [[-0.973, 4.266, -12.828], [-2.665, 6.671, -12.825], [0.754, 1.833, -12.789], [-0.102, 8.451, -12.796], [1.612, 6.032, -12.767], [3.271, 3.677, -12.696], [-3.069, 4.603, -11.832], [-4.814, 6.92, -11.838], [-1.332, 2.208, -11.653], [-1.323, 7.501, -11.008], [0.272, 5.075, -10.995], [2.041, 2.755, -10.836], [-3.534, 7.717, -10.134], [0.98, 7.117, -10.123], [-1.912, 5.539, -10.015], [2.338, 5.028, -10.033], [-0.915, 9.539, -10.069], [3.77, 4.468, -8.326], [-1.282, 4.461, -8.32], [2.532, 7.219, -8.31], [-0.002, 0.043, -8.316], [1.298, 8.103, -8.331], [-3.838, 8.118, -8.259], [1.292, 4.45, -8.241], [-2.497, 7.325, -8.244], [-1.262, 8.216, -8.246], [-0.04, 7.349, -8.228], [2.55, 3.717, -8.05], [-0.007, 3.797, -8.072], [-3.827, 5.438, -7.08], [-0.016, 2.698, -7.057], [-2.534, 6.318, -7.045], [3.81, 5.415, -7.063], [2.547, 6.3, -7.036], [0.014, 9.943, -7.032], [1.277, 1.803, -7.045], [-0.007, 6.321, -7.038], [-1.28, 5.426, -7.042], [1.273, 5.443, -7.022], [2.55, 2.69, -6.995], [-1.256, 9.057, -7.011], [1.279, 8.133, -5.765], [3.833, 4.517, -5.751], [-2.563, 3.614, -5.754], [0.011, -0.0, -5.76], [-1.282, 4.515, -5.748], [-2.546, 7.231, -5.746], [1.279, 0.905, -5.745], [0.001, 7.232, -5.746], [1.266, 4.519, -5.729], [-1.269, 8.135, -5.732], [2.552, 3.623, -5.712], [-0.011, 3.621, -5.72], [-3.83, 5.42, -4.481], [-1.282, 1.805, -4.475], [-0.002, 6.323, -4.468], [0.005, 9.938, -4.472], [1.279, 1.803, -4.473], [2.552, 6.321, -4.47], [-0.003, 2.704, -4.471], [-2.553, 6.322, -4.472], [-1.28, 5.421, -4.471], [1.273, 5.424, -4.463], [2.555, 2.709, -4.46], [-1.271, 9.032, -4.467], [1.278, 8.13, -3.194], [1.278, 0.903, -3.194], [3.832, 4.517, -3.194], [-1.278, 4.517, -3.194], [-1.278, 8.13, -3.194], [1.278, 4.517, -3.194], [-2.555, 7.227, -3.194], [2.555, 3.613, -3.194], [0.0, 3.613, -3.194], [0.0, 7.227, -3.194], [-5.11, 7.227, -3.194], [-2.555, 3.613, -3.194], [-2.555, 6.323, -1.916], [2.555, 2.71, -1.916], [0.0, 2.71, -1.916], [0.0, 6.323, -1.916], [0.0, 9.936, -1.916], [2.555, 6.323, -1.916], [-1.278, 9.033, -1.916], [-1.278, 1.807, -1.916], [1.278, 5.42, -1.916], [-3.832, 5.42, -1.916], [1.278, 1.807, -1.916], [-1.278, 5.42, -1.916], [-1.278, 8.13, -0.639], [3.832, 4.517, -0.639], [1.278, 4.517, -0.639], [1.278, 8.13, -0.639], [1.278, 0.903, -0.639], [-1.278, 4.517, -0.639], [-5.11, 7.227, -0.639], [0.0, 3.613, -0.639], [-2.555, 3.613, -0.639], [-2.555, 7.227, -0.639], [2.555, 3.613, -0.639], [0.0, 7.227, -0.639], [0.0, 9.936, 0.639], [0.0, 2.71, 0.639], [2.555, 6.323, 0.639], [-2.555, 6.323, 0.639], [2.555, 2.71, 0.639], [0.0, 6.323, 0.639], [1.278, 1.807, 0.639], [1.278, 5.42, 0.639], [-1.278, 5.42, 0.639], [-1.278, 9.033, 0.639], [-1.278, 1.807, 0.639], [-3.832, 5.42, 0.639], [1.278, 0.903, 1.916], [1.278, 4.517, 1.916], [-1.278, 4.517, 1.916], [-1.278, 8.13, 1.916], [3.832, 4.517, 1.916], [1.278, 8.13, 1.916], [2.555, 3.613, 1.916], [-2.555, 3.613, 1.916], [0.0, 7.227, 1.916], [-5.11, 7.227, 1.916], [0.0, 3.613, 1.916], [-2.555, 7.227, 1.916], [2.555, 2.71, 3.194], [2.555, 6.323, 3.194], [0.0, 6.323, 3.194], [0.0, 9.936, 3.194], [0.0, 2.71, 3.194], [-2.555, 6.323, 3.194], [-1.278, 1.807, 3.194], [-1.278, 5.42, 3.194], [-3.832, 5.42, 3.194], [1.278, 1.807, 3.194], [1.278, 5.42, 3.194], [-1.278, 9.033, 3.194], [-2.556, 3.614, 4.467], [-0.002, 7.233, 4.464], [-1.283, 8.125, 4.465], [1.27, 0.901, 4.469], [1.278, 4.518, 4.473], [-2.56, 7.225, 4.472], [1.28, 8.126, 4.464], [-1.274, 4.51, 4.469], [3.828, 4.513, 4.476], [0.003, 3.609, 4.473], [-0.003, -0.009, 4.482], [2.552, 3.604, 4.474], [1.269, 5.434, 5.728], [-1.285, 1.815, 5.732], [2.553, 2.705, 5.741], [-1.276, 5.434, 5.719], [1.274, 1.8, 5.742], [2.551, 6.335, 5.747], [-0.002, 6.336, 5.737], [-1.278, 9.03, 5.747], [-2.549, 6.319, 5.746], [-0.005, 9.93, 5.758], [-0.011, 2.713, 5.753], [-3.833, 5.423, 5.747], [0.011, 7.271, 7.035], [1.27, 4.492, 7.035], [-2.561, 3.652, 7.039], [-3.845, 8.086, 7.018], [2.537, 3.602, 7.05], [-2.551, 7.233, 7.039], [-1.28, 8.128, 7.032], [-0.003, 3.621, 7.058], [1.292, 8.136, 7.031], [-0.006, 10.822, 7.076], [3.816, 4.511, 7.056], [-1.276, 4.537, 7.061], [1.281, 5.529, 8.105], [-1.295, 1.984, 8.09], [-1.256, 5.65, 8.102], [1.285, 1.815, 8.192], [2.491, 2.689, 8.242], [0.054, 6.29, 8.267], [-1.315, 9.122, 8.262], [-0.02, 2.654, 8.283], [-0.008, 9.901, 8.296], [2.535, 6.292, 8.297], [-3.81, 5.448, 8.328], [-2.514, 6.341, 8.349], [1.472, 7.141, 10.019], [-2.588, 7.935, 10.029], [0.974, 2.761, 10.103], [-0.018, 9.158, 10.144], [1.276, 4.921, 10.829], [-0.504, 7.143, 11.053], [3.002, 2.695, 11.082], [-2.142, 4.33, 11.604], [-0.461, 1.876, 11.647], [-3.826, 6.727, 11.717], [0.007, 3.974, 12.735], [0.853, 8.206, 12.781], [1.692, 1.6, 12.765], [2.521, 5.862, 12.738], [-1.766, 6.404, 12.822], [4.303, 3.404, 12.837], [0.41, 6.088, 13.703], [-1.286, 8.518, 13.726], [2.127, 3.736, 13.698], [-2.996, 5.49, 14.586], [0.421, 0.712, 14.59], [-1.287, 3.107, 14.526], [-0.009, 9.425, 15.522], [3.394, 4.626, 15.522], [1.695, 7.002, 15.525], [-2.563, 7.618, 15.53], [0.838, 2.824, 15.519], [-0.863, 5.198, 15.529], [-0.436, 7.308, 16.48], [2.959, 2.504, 16.459], [1.26, 4.911, 16.515], [-3.833, 6.712, 17.319], [-0.442, 1.932, 17.336], [-2.14, 4.294, 17.335]]}}], "notes_on_the_results": {"notes": ["the search could add or remove atoms at the chemical potentials given, as if from a reservoir, and the interface energy includes what that gained; had the two crystals been their only source, with pure elements left over, the same cells would give 4.53 J/m², or less if those elements reacted in turn"]}, "run_times": ["structure search with the learned potential PET-MAD, 2 runs (219 to 255 atoms): 1,945 to 2,046 s each on 16 vCPUs (AMD EPYC).", "r²SCAN relaxation in our DFT code, 2 runs (219 to 255 atoms): 327 to 1,240 s each on 16 vCPUs (AMD EPYC).", "r²SCAN single point in our DFT code (255 atoms): 1,636 s on 16 vCPUs (AMD EPYC).", "r²SCAN single point in our DFT code (219 atoms): 144 s on 16 vCPUs (AMD EPYC)."]}